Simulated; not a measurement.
{"formula": "C16H14N2O3S", "space_group": "P-1", "property": "refractive index and optical absorption", "method": {"name": "r²SCAN+rVV10 by independent particles, moved to HSE06's gap, without excitons, local fields, phonons or spin–orbit coupling", "program": "dft", "known_error": "In our tests on three crystals of molecules or rare-gas atoms the refractive index was 6 to 9% too high, partly because their relaxed cells are denser than the measured ones."}, "notes": ["Local fields, which are strong in a molecule or a molecular ion, would lower the index most along its bonds, and can halve the birefringence, though they hardly changed a carbonate's.", "The onsets rest on HSE06's gap, which is too narrow in such crystals, and leave out excitons, which lower a real edge and so take back much of that error, or reverse it. In our two tests, that gap lay 0.3 and 0.4 eV above the measured edge of absorption.", "Coordinates of k are in the reciprocal axes of the conventional cell.", "The remaining notes are on the crystal's structure and ground state.", "In a crystal of molecules, the gap in r²SCAN+rVV10 was typically 35 to 45% narrower than by G₀W₀ in our tests."], "values": {"refractive_index_at_long_wavelengths": 1.84, "electronic_permittivity": 3.39, "refractive_index_at_589_nm": 1.91, "refractive_index_at_589_nm_by_polarisation": {"at 41° from c": 1.62, "at 49° from b": 1.89, "at 27° from a": 2.19}, "birefringence_at_long_wavelengths": 0.48, "birefringence_at_589_nm": 0.574, "abbe_number": 15, "onset_of_direct_absorption_at_1_per_μm_eV": 3.69, "onset_above_band_gap_eV": 0.19, "onset_of_direct_absorption_at_10_per_μm_eV": 3.74, "direct_absorption_at_589_nm_per_μm": 0, "efficiency_of_an_ideal_solar_cell_0.5_μm_thick_by_direct_absorption_percent": 0.7}, "structure": {"cell": {"a": 8.141, "b": 8.422, "c": 11.519, "alpha": 94.23, "beta": 113.63, "gamma": 105.11}, "sites": [["C", "2i", 0.0264, 0.3943, 0.2669], ["C", "2i", 0.04, 0.4955, 0.6798], ["C", "2i", 0.0602, 0.6801, 0.3609], ["C", "2i", 0.1424, 0.2702, 0.5573], ["C", "2i", 0.1911, 0.4535, 0.2539], ["C", "2i", 0.2037, 0.5526, 0.6585], ["C", "2i", 0.2238, 0.7355, 0.34], ["C", "2i", 0.2549, 0.4435, 0.5982], ["C", "2i", 0.2907, 0.6258, 0.2913], ["C", "2i", 0.2893, 0.0885, 0.8123], ["C", "2i", 0.3188, 0.8396, 0.0684], ["C", "2i", 0.3022, 0.2801, -0.0041], ["C", "2i", 0.3753, 0.0171, 0.7505], ["C", "2i", 0.4077, 0.7668, 0.0094], ["C", "2i", 0.3966, 0.1996, 0.9321], ["C", "2i", 0.4287, 0.9463, 0.1889], ["H", "2i", 0.0508, 0.7392, 0.7601], ["H", "2i", 0.1235, 0.0369, 0.4689], ["H", "2i", 0.1667, 0.8123, 0.0232], ["H", "2i", 0.1372, 0.0605, 0.7668], ["H", "2i", 0.2461, 0.3679, 0.2175], ["H", "2i", 0.2076, 0.3376, 0.9288], ["H", "2i", 0.214, 0.186, 0.0253], ["H", "2i", 0.2859, 0.6846, 0.6885], ["H", "2i", 0.3033, 0.2081, 0.4754], ["H", "2i", 0.2924, 0.9365, 0.6553], ["H", "2i", 0.3234, 0.6808, 0.9169], ["H", "2i", 0.3765, 0.4863, 0.5779], ["H", "2i", 0.4214, 0.6741, 0.2826], ["H", "2i", 0.406, 0.3762, 0.0809], ["O", "2i", 0.1256, 0.9958, 0.1873], ["O", "2i", 0.3287, 0.9066, 0.3805], ["O", "2i", 0.4384, 0.1846, 0.3522], ["N", "2i", 0.0089, 0.7898, 0.4209], ["N", "2i", 0.1913, 0.1638, 0.4945], ["S", "2i", 0.3196, 1.0217, 0.2734]], "relaxed_in": "r²SCAN+rVV10", "starting_structure": "a measured one from the Crystallography Open Database"}, "ground_state": {"method": "r²SCAN+rVV10", "program": "dft", "energy_above_hull_meV_per_atom": 215, "magnetic_order": "none"}, "notes_on_the_results": {"notes": ["Every transition is moved up by 0.71 eV, which makes the least direct gap 3.50 eV, as in HSE06. That is also its band gap.", "The transition across r²SCAN+rVV10's least direct gap, at the zone-boundary point k = (0, 0.5, −0.5), is forbidden or nearly so: its Kane energy 2|p|²/m is under 0.01 eV. The first transition at that point whose mean Kane energy is 1 eV or more lies 0.94 eV higher.", "Some polarisation reaches 1 per μm at 3.68 eV, and at 4.46 eV all of them do, a spread of 0.78 eV. The first polarisation lies at 22° from a and the last at 53° from a, 43° apart.", "Up to 11 eV, the mean ε₂, smoothed by 0.1 eV, has 5 peaks, of which the lowest in energy and the most prominent are 2.8 at 3.9 eV, 4.3 at 4.5 eV, 5.0 at 5.4 eV and 1.7 at 7.8 eV.", "The remaining notes are on the crystal's structure and ground state.", "Its volume ends 8% smaller than in the measured structure from which it began. The calculation leaves out thermal and zero-point expansion."]}, "run_times": {"this_property": ["HSE06 single point with band energies (72 atoms, 18 k-points, bands at 6 k-points): 60 s on 32 vCPUs (Intel Xeon).", "r²SCAN+rVV10 single point with independent-particle optics (72 atoms, 32 k-points, 281 bands, k·p interpolation between the k-points): 96 s on 16 vCPUs (Intel Xeon).", "r²SCAN+rVV10 single point with independent-particle optics (72 atoms, 32 k-points, 1 k-point for the optics, 100 empty bands): 61 s on 16 vCPUs (Intel Xeon).", "Together these used 74 vCPU-minutes."]}}